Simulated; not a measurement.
{"step": "Al(CH3)3* → Al(CH3)2* + CH3*", "covered_by": "CH3*, 12 in the cell, or 8.6 a nm²", "face": "Al₃Ti(110)", "about": "Part of a network of reactions for the thermal atomic layer deposition of Al3Ti on itself. The slab was cut from the crystal at rev-vdW-DF2's lattice (a = 3.833, c = 8.610 Å), and is 8.1 Å thick, with its lowest 57% of atoms held and Al outermost. In rev-vdW-DF2 it had the lowest surface energy of 23 endings of 9 low-index faces that aren't polar, each in its smallest cell, at chemical potentials midway between those of the film's equilibria with its two neighbouring solids. In rev-vdW-DF2's tests of this slab with Cl, CO and an adatom, a finer k-mesh than the energies' moved an energy of adsorption by up to 0.03 eV (1.9%), a wider cell (where the site was the same) by 0.007 eV (0.5%), and more held layers by 0.07 eV (4.5%), where the percentages are of those energies' mean size.", "method": "Plane-wave PAW DFT in our DFT code. rev-vdW-DF2 made the structures and vibrations, from starts that learned potentials proposed, and r²SCAN+rVV10, optB88-vdW and RPBE are single points on those structures. optB88-vdW is close kin to rev-vdW-DF2, so their agreement shows little. RPBE has no dispersion, so it binds large fragments too weakly, to the slab and to each other. A star marks what is adsorbed. Energies are electronic, with no zero-point energy unless they say so. PET-MAD ran with D3 dispersion. The slab is Al66Ti18, with its lowest 48 atoms held, in a cell of 1.40 nm² by 27.5 Å, with a dipole correction. Its k-mesh is 2×2 shifted for structures and 3×3 shifted for energies, which are extrapolated from a Gaussian smearing of 0.2 eV. Each energy had a search for lower electronic states. rev-vdW-DF2's also tested for a magnet, and the other methods have spin only where it found one. In a bond or a structure the slab's atoms are marked (s) and the layer's (l), and z is from the slab's highest atom under the layer alone. Atoms count as bonded within 1.22 times the sum of their covalent radii plus 0.1 Å, and hollows of different stacking aren't told apart. Wavenumbers are with the slab held still, so by the reduced mass the stretch of a bond to one of its atoms is too low, by up to about half where that atom is much the lighter. The layer is held still too, so the stretch of a heavy atom's bond to one of its light atoms can be several times too low. The layer's copies are spectators, and whatever the equation names is added to them. Every structure has that same count, which stay whole on the slab but are arranged anew, and its energy is taken against the layer alone, as its own search arranged it, which needn't be the lowest way. What is added can squeeze the spectators into the rest of a small cell, which can cost more than on a wide face at this coverage. Only a metal atom that is added, bare or in a complex, may bond to spectators, and not if one of its ligands is their like. Any other bond to one counts as another species, and so as another step. Whether such a layer would form, or last at a process's temperature, isn't tested here. Each reactant and product is at its lowest found, in a cell of its own with the whole layer. But Al(CH3)3* was sought by landing the free molecule, so a lower form may lie behind a barrier. A path may pass through such a form, and the values still count from the given one.", "the_layer_alone_in_rev-vdW-DF2": {"copies_by_their_bonds": {"C to 1 Al": 12}}, "search": "The learned potential PET-MAD began 36 scans and 80 guesses with the bonds half made, tried tops in 112 further arrangements of the spectators, and refined the lowest.", "known_errors": ["Against 15 barriers of small molecules on Ru, Rh, Ir and NiAl, derived from measurements (three are those of functionals that match molecular beams, one of them RPBE), the mean absolute error was 0.41 eV (46% of the mean size) in rev-vdW-DF2, 0.50 (55%) in r²SCAN+rVV10, 0.35 (39%) in optB88-vdW and 0.16 (18%) in RPBE. On average rev-vdW-DF2 put the 7 from the gas 0.56 eV (77%) too low, the 5 splittings on the surface 0.29 eV (31%) too low and the 3 recombinations 0.28 eV (22%) too high. In rev-vdW-DF2, 29 differences between them of over 0.2 eV (0.87 on average) were 58% off, and 86% had the right sign. So rev-vdW-DF2 missed our pass mark (0.2 eV and 25%, with differences under 50% off and 85% right in sign). RPBE met it. Trends between faces are barely tested. No measured case had a halogen, a precursor or a large ligand, or was on Mo or a silicide.", "In all 26 whole reactions that were checked against tabulated enthalpies (of metal halides, carbonyls and RuO₄), all four methods put the way from the gaseous precursor to the film too far uphill, by a mean 1.6 to 1.9 eV a molecule (47% to 57% of the mean size). Their spread doesn't show this error, and how it's shared among the steps is unknown.", "That check is of clean faces. Among spectators only two values were checked, water's binding among O on Ru and CO's barrier to burning among O on Rh (with 0.44 of a layer, against the measured 0.5), and the mean absolute error was 0.18 eV (20% of the mean size) in rev-vdW-DF2, 0.33 (37%) in r²SCAN+rVV10, 0.18 (21%) in optB88-vdW and 0.27 (30%) in RPBE. These are too few for a pass.", "A lower arrangement may exist. A fragment that is no step's reactant has seldom had such a start.", "Of 161 random states and tops on covered faces, a search twice as long from another seed found one lower by over 0.1 eV for 29 (18%), by 1.12 eV at most, and only a higher one for 25. It found one for 1 of the 2 that had none.", "In 14 random cases with no spin in the narrower cells, VASP's r²SCAN+rVV10 gave the saddles' heights over their two ends within 0.008 eV of this program's on average (1.0% of their mean size), and 0.04 eV at worst."], "outcome": "Its barrier is unknown, which doesn't show that the step is slow. At the top that was found, a spectator had reacted or been pushed off, or an atom of the slab had left its site. That may mean that the layer leaves it no room or reacts with it, or only that the search failed.", "reaction_energy_eV": {"clean": {"rev-vdW-DF2": -0.08, "r²SCAN+rVV10": 0.03, "optB88-vdW": -0.13, "RPBE": -0.25}}, "notes": ["On the clean face's lowest proposed path DFT found no saddle, as it only falls towards the products, so there is no top to compare.", "Al(CH3)3* is bound differently on the clean face (Al to 2 Al and 1 Ti; C to 1 Al (×2)), so the two faces' values are of unlike states."], "doubts": ["Some of these results are doubtful; see the notes after them."], "notes_on_the_results": {"doubts": ["Al(CH3)3*, with the layer, moves an atom of the slab by about 1.74 Å, so it doesn't simply lie on the face as that was cut.", "In rev-vdW-DF2 2 of 5 starts of Al(CH3)3* didn't stay as they were. The lowest of those became Al(CH3)* + 2 CH3*, 2.25 eV above the given state, which may be short-lived.", "On PET-MAD 7 of 56 starts of Al(CH3)3* broke up, so it may split where it reaches the slab, as most of those starts put it in a ready hole in the layer. Its state is only the lowest that stayed whole.", "In rev-vdW-DF2 3 of 5 starts of Al(CH3)3* on the clean face didn't stay as they were. The lowest of those became Al(CH3)* + 2 CH3*, 0.27 eV below the given state, which may be short-lived.", "In rev-vdW-DF2 3 of 5 starts of Al(CH3)2* didn't stay as they were. The lowest of those moved an atom of the surface by 2.0 Å, 0.59 eV below the given state, which may be short-lived.", "In rev-vdW-DF2 4 of 6 starts of Al(CH3)2* on the clean face didn't stay as they were. The lowest of those became Al(CH3)* + CH3*, 0.07 eV below the given state, which may be short-lived.", "CH3*, with the layer, moves an atom of the slab by about 1.57 Å, so it doesn't simply lie on the face as that was cut.", "In rev-vdW-DF2 4 of 5 starts of CH3* didn't stay as they were. The lowest of those moved an atom of the surface by 2.1 Å, 1.25 eV below the given state, which may be short-lived.", "The layer itself may not last. In rev-vdW-DF2 a structure of it in which one of the slab's atoms left its site lay 0.73 eV lower, and was set aside."]}, "run_times": ["a search for a fragment's layers with the learned potential PET-MAD (172 atoms): 10,396 s on 16 vCPUs (AMD EPYC).", "anneals by molecular dynamics, and relaxations with a learned potential, and not DFT (132 atoms): 80 s on one shared H100.", "relaxations with a learned potential, and not DFT (132 atoms): 3 s on one shared H100.", "rev-vdW-DF2 relaxation of a slab in our DFT code, 4 runs (132 atoms): 74 to 283 s each on 16 vCPUs (AMD EPYC).", "rev-vdW-DF2 single point on a slab in our DFT code, with a search for lower electronic states, 3 runs (132 to 145 atoms): 18 to 344 s each on 16 vCPUs (AMD EPYC).", "a search for a fragment's poses with the learned potential PET-MAD (97 atoms): 842 s on 16 vCPUs (AMD EPYC).", "a search for a step's saddles with the learned potential PET-MAD, 2 runs (97 to 145 atoms): 776 to 3,785 s each on 16 vCPUs (AMD EPYC, Intel Xeon).", "a search for a fragment's poses among spectators with the learned potential PET-MAD (145 atoms): 1,242 s on 16 vCPUs (AMD EPYC).", "rev-vdW-DF2 search for a saddle and its ends in our DFT code, with the learned potential PET-MAD choosing the steps (145 atoms): 1,093 s on 16 vCPUs (AMD EPYC).", "r²SCAN+rVV10 single point on a slab in our DFT code, with a search for lower electronic states, 2 runs (132 to 145 atoms): 107 to 167 s each on 16 vCPUs (AMD EPYC).", "optB88-vdW single point on a slab in our DFT code, with a search for lower electronic states, 2 runs (132 to 145 atoms): 51 to 53 s each on 16 vCPUs (AMD EPYC).", "RPBE single point on a slab in our DFT code, with a search for lower electronic states, 2 runs (132 to 145 atoms): 36 to 49 s each on 16 vCPUs (AMD EPYC).", "rev-vdW-DF2 force constants of an adsorbate by finite differences in our DFT code, 3 runs (145 atoms): 287 to 617 s each on 16 vCPUs (AMD EPYC, Intel Xeon)."]}